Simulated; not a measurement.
{"material": "amorphous SiO₂/largely crystalline HfO₂ with an oxide layer of 50% Ra and 50% Yb", "family": "dipole layers between amorphous silica and largely crystalline hafnia", "design": {"dopant": "Yb", "codopant": "Ra", "share": 50}, "added_cations_1e14_per_cm2": {"Ra": 3.63, "Yb": 3.63}, "method": "Learned potentials made this structure. NEP89 quenched the two films, and PET-MAD relaxed them, and then, with every mass set to 25 u, melted the middle of the stack at 5000 K, held it at 3200 K for 4.5 ps, cooled it to 1400 K in 9 ps and then to 100 K, and relaxed it. r²SCAN in VASP at 420 eV (PAW, Γ point, dipole correction) then relaxed it for up to 12 steps, towards 0.12 eV/Å. Atoms tagged 0 stayed where the potentials put them, and those tagged 2 moved as one body. A threshold shift is the vacuum step of a blank, which is the same stack with a layer of HfO₂, less this stack's. The learned potential is poor for open 4f shells, so it melted Lu in place of Yb, and only the DFT relaxation tells the two apart. There Yb is trivalent, with its 4f electrons held in the core, so their levels are left out of the gap. Our DFT code has no PAW file of Eu, Gd or Yb with 4f in the core, so VASP calculated these cells. The undoped ones are our DFT code's.", "check_against_measurements": "This method missed its check: for six elements, differences between mean shifts were 0.32 V off, where 0.25 was allowed and predicting no change gives 0.44. That supports a large change's direction, and not its size. The other quantities are unchecked. No measured shift was compared for Ra. No measured shift was compared for Yb.", "limits": "There is no silicon channel, gate metal or fixed charge, and the layer was put at the interface by hand. The potentials have no explicit long-range electrostatics. PET-MAD's energies favour large dipoles more than r²SCAN's do, so it probably exaggerates differences between layers. The slab's free faces can set its gap. The melt's height is fixed by an assumed volume for each oxide, which the added thickness mostly repeats.", "note": "This is one small glass. Its step scatters from glass to glass by 0.6 to 1.2 V, depending on the layer, so only the mean of many is a prediction. A state's shares are of its weight inside VASP's PAW spheres, and another division would give other shares.", "zero_of_the_shifts": "The blank only adds HfO₂ to HfO₂, which should shift nothing, yet its vacuum step lies 0.26 ± 0.05 V from that of the stack with no layer, for an unknown cause. So the zero of these shifts is unsure by about that much, and those from the blank were mostly more negative than the measured ones.", "threshold_shift_of_all_cells_V": {"mean": -0.791, "standard_error": 0.085, "cells": 128, "mean_from_the_stack_with_no_layer": -0.526}, "r2SCAN": {"vacuum_step_hafnia_less_silica_eV": -1.476, "slab_gap_eV": 3.605, "highest_filled_state_shares": {"Si": 0.01, "O": 0.96, "Hf": 0.0, "Ra": 0.02, "Yb": 0.01}, "lowest_empty_state_shares": {"Si": 0.0, "O": 0.15, "Hf": 0.85, "Ra": 0.0, "Yb": 0.0}, "threshold_shift_V": 0.236, "largest_force_left_eV_per_angstrom": 0.053, "dopants": {"Ra": {"effective_coordination_number": 5.21, "oxygen_bond_angstrom": 2.732, "share_of_its_oxygens_on_Si": 0.33, "share_of_its_oxygens_on_Hf": 0.67}, "Yb": {"effective_coordination_number": 4.84, "oxygen_bond_angstrom": 2.177, "share_of_its_oxygens_on_Si": 0.43, "share_of_its_oxygens_on_Hf": 0.5}}, "Si_O_Si_bridges": 44, "oxygens_on_one_Si": 8, "O_O_bonds": 0}, "structure_from_the_learned_potentials": {"cell_angstrom": [10.5, 10.5, 30.0], "elements": "Si Si O O O O Si Si O Si Si Si O O Si O O O O O Si Si Si O Si Si O O Si Si O Si O O O O O Si Si O O O O O O O O O O O Si O Si O O O Si O O O Si O O O O O O O O Si Si O O O O O Hf Hf Hf O O O Hf O O O O O Hf O Hf O Hf O O O O Hf O O Hf O Hf Hf Hf O O Hf Hf O Hf O O O O O Hf O O O O O Hf Hf Hf O Hf O Hf O O O O O O Hf O O O O O Hf O Hf O Ra O O O Ra O Yb O Yb O Yb Ra Yb O Ra O O", "tags": "111011101000100000101010100111110001000011100110010010100101111001100101112111111212122221212121122212221112112222121112212121122211112222221121111111111111111111", "positions_angstrom": [[2.55, 9.226, 13.238], [7.949, 1.164, 9.453], [2.212, 5.812, 9.857], [2.651, 1.291, 7.474], [3.879, 8.256, 13.37], [8.003, 9.981, 12.599], [4.829, 7.637, 12.23], [8.625, 1.405, 6.364], [5.923, 0.964, 12.572], [2.862, 2.906, 7.404], [1.826, 6.92, 8.757], [10.411, 3.842, 6.314], [6.164, 9.773, 14.622], [6.499, 3.457, 7.638], [7.624, 4.631, 7.682], [4.256, 3.054, 6.483], [7.015, 5.874, 6.858], [8.949, 10.359, 5.942], [4.903, 6.025, 12.5], [7.37, 8.236, 5.816], [10.158, 2.115, 11.361], [3.783, 0.12, 7.511], [3.335, 4.667, 10.036], [3.461, 9.398, 6.48], [6.94, 0.216, 13.612], [7.291, 8.768, 9.022], [8.755, 1.414, 8.007], [8.874, 2.461, 20.638], [7.879, 8.428, 12.055], [8.626, 5.01, 10.649], [2.476, 2.323, 13.296], [5.61, 2.033, 11.418], [2.096, 7.242, 5.611], [6.136, 8.044, 8.132], [7.091, 1.838, 5.878], [2.582, 10.32, 14.42], [9.135, 4.276, 7.227], [0.604, 6.722, 6.098], [6.324, 7.329, 6.668], [3.176, 3.6, 8.863], [4.022, 1.851, 11.047], [1.223, 2.176, 10.895], [9.2, 3.536, 11.391], [7.843, 4.937, 9.245], [9.776, 2.42, 5.732], [6.329, 8.09, 12.503], [1.76, 8.312, 9.627], [1.421, 3.504, 6.897], [3.222, 7.095, 7.934], [7.754, 8.183, 10.448], [3.409, 7.758, 6.456], [8.639, 8.682, 8.063], [5.756, 4.981, 11.579], [4.869, 7.239, 5.947], [4.264, 8.066, 10.761], [10.0, 7.893, 5.833], [8.78, 8.806, 6.414], [2.558, 9.751, 11.649], [7.026, 10.352, 9.27], [7.329, 5.378, 11.628], [2.638, 2.495, 11.74], [5.761, 3.477, 12.194], [2.857, 4.099, 11.473], [5.224, 0.85, 7.287], [3.758, 9.966, 8.972], [4.928, 5.023, 10.165], [6.758, 2.072, 10.224], [0.204, 5.249, 5.478], [0.657, 6.54, 7.716], [3.089, 9.093, 10.212], [5.748, 2.313, 6.766], [9.24, 1.131, 10.452], [7.891, 9.493, 17.059], [5.848, 2.488, 20.772], [7.855, 2.498, 24.517], [7.957, 5.751, 17.056], [7.247, 6.016, 18.856], [4.773, 4.388, 20.367], [4.957, 7.708, 20.424], [10.015, 2.792, 15.469], [6.016, 4.281, 18.808], [2.606, 6.002, 24.511], [10.198, 7.876, 20.372], [10.297, 2.501, 24.46], [0.539, 5.979, 20.766], [7.857, 5.996, 24.512], [2.599, 9.502, 24.514], [10.251, 7.753, 22.503], [9.002, 7.75, 24.09], [0.973, 9.561, 20.853], [6.415, 9.498, 22.99], [8.476, 4.63, 19.617], [9.003, 0.747, 24.092], [3.738, 6.177, 20.152], [7.528, 4.244, 22.7], [8.241, 2.993, 17.35], [6.167, 0.73, 18.804], [3.749, 0.749, 24.09], [5.001, 0.748, 22.505], [7.53, 0.745, 22.704], [1.941, 2.394, 18.527], [5.002, 7.747, 22.503], [3.749, 7.75, 24.087], [3.752, 4.25, 24.091], [10.021, 0.786, 20.37], [6.194, 9.506, 20.817], [8.831, 4.932, 14.598], [1.166, 6.002, 22.984], [7.553, 9.479, 18.995], [6.233, 6.02, 20.848], [6.415, 5.996, 22.989], [7.529, 7.749, 22.702], [5.001, 4.248, 22.507], [10.253, 0.749, 22.504], [8.954, 9.571, 20.533], [10.298, 6.002, 24.457], [9.519, 4.625, 16.438], [3.26, 3.66, 19.344], [3.359, 0.938, 19.072], [2.279, 7.753, 22.696], [2.28, 0.752, 22.698], [2.638, 9.02, 17.158], [6.414, 2.495, 22.99], [7.486, 2.639, 19.138], [1.163, 9.502, 22.984], [6.011, 7.778, 18.695], [4.911, 0.608, 20.338], [10.293, 9.502, 24.459], [1.166, 2.501, 22.986], [2.604, 2.502, 24.516], [0.495, 3.951, 18.409], [0.777, 0.677, 18.73], [0.864, 8.026, 18.762], [2.292, 2.177, 16.62], [5.04, 9.498, 24.457], [9.002, 4.246, 24.087], [5.046, 2.498, 24.464], [5.048, 6.002, 24.463], [7.851, 9.498, 24.522], [2.28, 4.251, 22.7], [3.696, 9.255, 20.215], [10.235, 4.12, 20.369], [10.252, 4.247, 22.501], [2.103, 9.644, 19.021], [7.66, 1.356, 14.571], [0.574, 5.994, 12.808], [0.965, 2.465, 20.754], [0.304, 6.292, 16.195], [8.549, 7.502, 19.3], [2.34, 5.934, 17.93], [10.499, 10.4, 15.759], [8.666, 3.036, 13.762], [8.888, 7.57, 12.92], [8.834, 0.938, 16.544], [8.64, 0.827, 18.773], [0.967, 8.59, 15.842], [7.426, 7.462, 15.151], [1.201, 1.548, 14.803], [9.869, 5.942, 10.676], [4.518, 0.283, 16.267], [1.325, 8.275, 13.725], [10.175, 1.794, 12.94]]}, "structure_after_r2SCAN": {"cell_angstrom": [10.5, 10.5, 30.0], "elements": "Si Si O O O O Si Si O Si Si Si O O Si O O O O O Si Si Si O Si Si O O Si Si O Si O O O O O Si Si O O O O O O O O O O O Si O Si O O O Si O O O Si O O O O O O O O Si Si O O O O O Hf Hf Hf O O O Hf O O O O O Hf O Hf O Hf O O O O Hf O O Hf O Hf Hf Hf O O Hf Hf O Hf O O O O O Hf O O O O O Hf Hf Hf O Hf O Hf O O O O O O Hf O O O O O Hf O Hf O Ra O O O Ra O Yb O Yb O Yb Ra Yb O Ra O O", "tags": "111011101000100000101010100111110001000011100110010010100101111001100101112111111212122221212121122212221112112222121112212121122211112222221121111111111111111111", "positions_angstrom": [[2.474, 9.227, 13.173], [7.942, 1.17, 9.442], [2.216, 5.82, 9.848], [2.651, 1.291, 7.474], [3.788, 8.236, 13.316], [7.962, 10.002, 12.55], [4.775, 7.639, 12.194], [8.625, 1.405, 6.364], [5.862, 0.941, 12.451], [2.862, 2.906, 7.404], [1.826, 6.92, 8.757], [10.411, 3.842, 6.314], [6.046, 9.824, 14.549], [6.499, 3.457, 7.638], [7.624, 4.631, 7.682], [4.256, 3.054, 6.483], [7.015, 5.874, 6.858], [8.949, 10.359, 5.942], [4.918, 6.03, 12.492], [7.37, 8.236, 5.816], [10.175, 2.152, 11.285], [3.783, 0.12, 7.511], [3.336, 4.683, 10.026], [3.461, 9.398, 6.48], [6.854, 0.217, 13.528], [7.291, 8.768, 9.022], [8.755, 1.414, 8.007], [8.777, 2.543, 20.405], [7.839, 8.441, 12.033], [8.652, 5.062, 10.621], [2.504, 2.284, 13.211], [5.584, 2.049, 11.336], [2.096, 7.242, 5.611], [6.136, 8.044, 8.132], [7.091, 1.838, 5.878], [2.443, 10.332, 14.336], [9.135, 4.276, 7.227], [0.604, 6.722, 6.098], [6.324, 7.329, 6.668], [3.176, 3.6, 8.863], [4.012, 1.884, 10.925], [1.234, 2.193, 10.81], [9.237, 3.578, 11.311], [7.843, 4.937, 9.245], [9.776, 2.42, 5.732], [6.257, 8.159, 12.419], [1.732, 8.338, 9.568], [1.421, 3.504, 6.897], [3.222, 7.095, 7.934], [7.755, 8.17, 10.429], [3.409, 7.758, 6.456], [8.639, 8.682, 8.063], [5.765, 4.99, 11.56], [4.869, 7.239, 5.947], [4.193, 8.024, 10.721], [10.0, 7.893, 5.833], [8.78, 8.806, 6.414], [2.529, 9.778, 11.597], [7.026, 10.352, 9.27], [7.338, 5.363, 11.6], [2.644, 2.501, 11.662], [5.761, 3.471, 12.159], [2.861, 4.112, 11.462], [5.224, 0.85, 7.287], [3.758, 9.966, 8.972], [4.932, 5.036, 10.147], [6.753, 2.102, 10.164], [0.204, 5.249, 5.478], [0.657, 6.54, 7.716], [3.056, 9.094, 10.183], [5.748, 2.313, 6.766], [9.239, 1.151, 10.422], [7.927, 9.506, 16.882], [5.724, 2.538, 20.486], [7.704, 2.57, 24.223], [7.859, 5.795, 16.906], [7.127, 6.076, 18.654], [4.618, 4.472, 20.08], [4.833, 7.783, 20.135], [9.897, 2.835, 15.311], [5.877, 4.36, 18.562], [2.454, 6.074, 24.216], [10.107, 7.946, 20.071], [10.146, 2.572, 24.166], [0.428, 6.054, 20.486], [7.706, 6.068, 24.218], [2.448, 9.573, 24.22], [10.1, 7.825, 22.209], [8.851, 7.821, 23.795], [0.864, 9.63, 20.581], [6.264, 9.569, 22.695], [8.324, 4.665, 19.405], [8.852, 0.818, 23.798], [3.642, 6.259, 19.829], [7.377, 4.316, 22.406], [8.03, 3.025, 17.125], [5.98, 0.696, 18.498], [3.598, 0.82, 23.796], [4.85, 0.819, 22.211], [7.379, 0.817, 22.409], [1.789, 2.489, 18.297], [4.851, 7.818, 22.209], [3.598, 7.822, 23.792], [3.6, 4.321, 23.797], [9.877, 0.857, 20.099], [6.065, 9.565, 20.57], [8.601, 4.92, 14.451], [1.014, 6.074, 22.689], [7.438, 9.515, 18.749], [6.088, 6.092, 20.599], [6.264, 6.068, 22.694], [7.378, 7.821, 22.407], [4.85, 4.32, 22.212], [10.102, 0.82, 22.21], [8.863, 9.625, 20.252], [10.147, 6.073, 24.163], [9.372, 4.651, 16.242], [3.119, 3.764, 19.06], [3.184, 1.046, 18.876], [2.128, 7.825, 22.401], [2.129, 0.824, 22.404], [2.56, 9.158, 16.951], [6.263, 2.566, 22.696], [7.358, 2.742, 18.934], [1.012, 9.574, 22.69], [5.928, 7.837, 18.442], [4.778, 0.655, 20.039], [10.142, 9.574, 24.165], [1.015, 2.573, 22.692], [2.453, 2.573, 24.221], [0.314, 3.997, 18.17], [0.612, 0.776, 18.46], [0.679, 8.175, 18.417], [2.174, 2.331, 16.415], [4.889, 9.569, 24.163], [8.851, 4.318, 23.793], [4.895, 2.569, 24.169], [4.897, 6.073, 24.169], [7.7, 9.57, 24.228], [2.129, 4.323, 22.406], [3.588, 9.32, 19.897], [10.104, 4.197, 20.099], [10.101, 4.319, 22.207], [1.977, 9.755, 18.746], [7.57, 1.391, 14.448], [0.452, 5.957, 12.902], [0.836, 2.548, 20.501], [0.174, 6.203, 15.939], [8.42, 7.526, 19.142], [2.203, 6.004, 17.619], [10.422, 10.519, 15.603], [8.54, 3.065, 13.588], [8.8, 7.571, 12.924], [8.729, 0.994, 16.37], [8.438, 0.918, 18.599], [0.855, 8.723, 15.703], [7.199, 7.47, 15.05], [1.094, 1.601, 14.635], [9.874, 6.015, 10.627], [4.396, 0.621, 16.057], [1.236, 8.285, 13.626], [10.162, 1.84, 12.862]]}, "run_times": ["melt and quench of 2 cells with the learned potential PET-MAD, 64 runs (162 atoms): 2,057 to 6,083 s each on 4 vCPUs (AMD EPYC, Intel Xeon).", "r²SCAN relaxation in VASP, 128 runs (162 atoms): 1,213 to 7,098 s each on 16 vCPUs (AMD EPYC, Intel Xeon).", "HSE06 single point in VASP, 4 runs (162 atoms): 1,849 to 2,240 s each on 16 vCPUs (AMD EPYC, Intel Xeon)."]}